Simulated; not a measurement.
{"formula": "Fe9Ga7O24", "space_group": "P1", "property": "band gap and magnetic moments under pressure", "method": {"name": "r²SCAN+U (U = 2.5 eV on Fe), from cells of slightly less and more volume with the shape and atoms relaxed, at 0 K", "program": "dft", "known_error": "In our tests of r²SCAN on nine mostly stiff crystals without moments, the gap's dE/d ln V was on average 1.0 eV from the measured one and its dE/dP 7 meV per GPa, though a soft crystal's error per GPa can be many times that, and those tests say nothing of a magnet's slopes."}, "notes": ["The remaining notes are on the crystal's structure and ground state.", "In our tests on oxides, the gap in r²SCAN with a U missed measured ones by 0.5 eV on average, and was about as often too wide as too narrow.", "r²SCAN+U can choose the wrong magnetic order, or give one to a crystal that really has none."], "caution": "Some of these results are doubtful; see the notes after them.", "values": {"gap_slope_with_pressure_meV_per_GPa": -3.4, "gap_slope_with_log_volume_eV": 0.65, "least_direct_gap_slope_with_log_volume_eV": 0.64, "log_moment_slope_with_log_volume": 0.08, "hydrostatic_bulk_modulus_GPa": 191}, "structure": {"cell": {"a": 5.088, "b": 8.759, "c": 9.428, "alpha": 90.1, "beta": 89.91, "gamma": 89.89}, "sites": [["Fe", "1a", 0, 0, 0], ["Fe", "1a", 0.0003, 0.3118, 0.7744], ["Fe", "1a", 0.0127, 0.6869, 0.7866], ["Fe", "1a", 0.3675, 0.6206, 0.2853], ["Fe", "1a", 0.3817, 0.3052, 0.4987], ["Fe", "1a", 0.5132, 0.1169, 0.7877], ["Fe", "1a", 0.867, 0.1857, 0.2849], ["Fe", "1a", 0.882, 0.5001, 0.5005], ["Fe", "1a", 0.8811, 0.8132, 0.2746], ["Ga", "1a", 0.017, 1, 0.5806], ["Ga", "1a", 0.3675, 0.3058, 0.0823], ["Ga", "1a", 0.381, 0.9931, 0.2734], ["Ga", "1a", 0.4992, 0.8003, 0.9983], ["Ga", "1a", 0.5019, 0.4925, 0.7747], ["Ga", "1a", 0.5151, 0.8055, 0.5822], ["Ga", "1a", 0.866, 0.5007, 0.0801], ["O", "1a", 0.0332, 0.6497, 0.3815], ["O", "1a", 0.0353, 0.3209, 0.4106], ["O", "1a", 0.0432, 0.9925, 0.3842], ["O", "1a", 0.1725, 0.4771, 0.6569], ["O", "1a", 0.1752, 0.8222, 0.6424], ["O", "1a", 0.1822, 0.1411, 0.1506], ["O", "1a", 0.2039, 0.4833, 0.1426], ["O", "1a", 0.2084, 0.1624, 0.6493], ["O", "1a", 0.2234, 0.8287, 0.156], ["O", "1a", 0.3432, 0.6507, 0.8822], ["O", "1a", 0.3489, 0.3132, 0.8854], ["O", "1a", 0.3455, 0.9781, 0.9118], ["O", "1a", 0.5366, 0.4844, 0.4086], ["O", "1a", 0.5348, 0.8151, 0.3854], ["O", "1a", 0.5373, 0.1531, 0.3807], ["O", "1a", 0.6676, 0.3311, 0.6566], ["O", "1a", 0.673, 0.6657, 0.1448], ["O", "1a", 0.6779, 0.983, 0.6425], ["O", "1a", 0.7069, 0.3239, 0.1421], ["O", "1a", 0.7016, 0.6414, 0.6512], ["O", "1a", 0.7154, 0.9809, 0.1592], ["O", "1a", 0.8412, 0.4935, 0.8839], ["O", "1a", 0.8408, 0.8226, 0.9127], ["O", "1a", 0.8463, 0.1495, 0.8824]], "relaxed_in": "r²SCAN+U (U = 2.5 eV on Fe)", "starting_structure": "a calculated one from the Materials Project"}, "ground_state": {"method": "r²SCAN+U", "program": "dft", "energy_above_hull_meV_per_atom": 18, "band_gap_eV": 2.36, "magnetic_order": "antiferromagnetic"}, "notes_on_the_results": {"notes": ["With 2% less and more volume (steps of 0.02 in ln V), and the shape and atoms relaxed, in the same magnetic order, the pressure changes by +3.99 and −3.67 GPa, which is a bulk modulus of 191 GPa. Each 1% of volume changes a by 0.28%, b by 0.35% and c by 0.38%, and the angles too.", "The r²SCAN+U gap changes by −15 meV when squeezed and by +11 meV when stretched, so dE/d ln V is 0.65 eV and dE/dP is −3.4 meV per GPa.", "The gap stays direct, so the least direct gap has nearly the same slope.", "The integral of the spin density's size, which is 1.03 μB per atom, changes by −0.16% when squeezed and by +0.15% when stretched, so d ln m/d ln V is 0.08.", "A slope of under 1 eV in the volume is within the method's error, so even its sign is unsure."]}, "run_times": {"this_property": ["r²SCAN+U relaxation in a fixed cell, 9 runs (80 atoms, 56 k-points, spin-polarised): from 6.8 min (2 steps) to 19 min (5 steps) on 16 vCPUs, summing to 2.1 h.", "r²SCAN+U single point with band energies, 3 runs (80 atoms, 56 k-points, bands at 23 k-points, spin-polarised): 3.3 to 8.2 min each on 16 vCPUs, summing to 19 min.", "Together these used 38 vCPU-hours."]}}